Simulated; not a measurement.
{"formula": "La8Bi5As", "space_group": "I-4", "property": "electric field gradients and quadrupole couplings", "method": {"name": "r²SCAN+rVV10", "program": "dft", "known_error": "In our tests on 74 crystals, none a known magnet or with a U, 83 quadrupole couplings lay typically 10% from the measured ones, but small ones can be far off, and in four salts with nearly degenerate d orbitals Fe's Mössbauer splittings were mostly 1.6 to 3 times too large."}, "notes": ["The gradients are for atoms at rest. Vzz is the tensor's principal value of largest size. A coupling is the size of eQVzz/h, for the isotope's tabulated quadrupole moment Q (Stone, IAEA, INDC(NDS)-0833, 2021, and for Bi arXiv:2503.19488). A site's number counts its element's sites in the structure's order. The gradients are calculated with harder PAW data than usual, which can change the gradients at elements other than Bi by about a tenth.", "Spin–orbit coupling is left out, which can move the gradients at and beside Bi. In our tests it moved some heavy elements' by next to nothing, and Bi's in Bi₂Se₃ by over half.", "The gradients are those of the magnetic state, whose order, uneven filling of the orbitals or slight distortion can give a site a gradient or an asymmetry that the structure's symmetry forbids. Where it makes a site's atoms differ, the largest is given. An NQR line leaves out the hyperfine field of that order, which would split it."], "caution": "Some of these results are doubtful; see the notes after them.", "structure": {"cell": {"a": 9.713, "c": 9.812}, "sites": [["La", "8g", 0.0694, 0.3226, 0.949], ["La", "8g", 0.0717, 0.1976, 0.2988], ["Bi", "2a", 0, 0, 0], ["Bi", "8g", 0.1186, 0.2456, 0.6261], ["As", "2c", 0, 0.5, 0.25]], "relaxed_in": "r²SCAN+rVV10", "starting_structure": "a calculated one from the Alexandria database"}, "values": {"sites": {"La1": {"Vzz_1e21_V_per_m2": -4.36, "asymmetry": 0.33, "isotope": "139La", "quadrupole_coupling_size_MHz": 21.7, "highest_NQR_line_MHz": 4.6}, "La2": {"Vzz_1e21_V_per_m2": 4.87, "asymmetry": 0.72, "isotope": "139La", "quadrupole_coupling_size_MHz": 24.3, "highest_NQR_line_MHz": 4.91}, "Bi1": {"Vzz_1e21_V_per_m2": 17.5, "asymmetry": 0.0, "Vzz_axis": "along c", "isotope": "209Bi", "quadrupole_coupling_size_MHz": 178, "highest_NQR_line_MHz": 29.7}, "Bi2": {"Vzz_1e21_V_per_m2": 14.3, "asymmetry": 0.43, "Vzz_axis": "at 80° to its shortest bond (to La)", "isotope": "209Bi", "quadrupole_coupling_size_MHz": 146, "highest_NQR_line_MHz": 23.9}, "As": {"Vzz_1e21_V_per_m2": 8.13, "asymmetry": 0.0, "isotope": "75As", "quadrupole_coupling_size_MHz": 61.1, "highest_NQR_line_MHz": 30.6}}}, "ground_state": {"method": "r²SCAN+rVV10", "program": "dft", "energy_above_hull_meV_per_atom": 35, "magnetic_order": "ferromagnetic"}, "notes_on_the_results": {"notes": ["By Löwdin's projections, Bi1's p orbital along the axis of Vzz holds 1.25 electrons, and the two across it 1.24 each on average; Bi2's p orbital along the axis of Vzz holds 1.25 electrons, and the two across it 1.26 each on average. These counts move charge from anions to cations, so they compare only between sites with like neighbours, and to about 0.03 electron. In our tests an imbalance of under 0.2 electron followed the gradient poorly.", "At La1, La2 and As, a coarser mesh of k-points may change the gradient by up to a quarter, or by 0.04 × 10²¹ V/m² where it is small.", "The remaining notes are on the crystal's structure and ground state.", "DFT often gives a metal weak moments that the real one lacks, so this one's may not be real."]}, "run_times": {"this_property": ["r²SCAN+rVV10 single point with electric field gradients, 2 runs (14 atoms, spin-polarised, 800 eV cutoff): 2.1 min (192 k-points) and 7.5 min (500 k-points) on 16 vCPUs (AMD EPYC).", "r²SCAN+rVV10 single point, 2 runs (14 atoms, 192 k-points, spin-polarised): 2.5 to 4.8 min each on 16 vCPUs (Intel Xeon).", "Together these used 4.5 vCPU-hours."]}}